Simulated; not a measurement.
{"formula": "La3FeAl3Si2", "space_group": "P-62m", "property": "magnetic ground state among collinear orders", "method": {"name": "r²SCAN", "program": "dft", "known_error": "On metals of V to Ni other than oxides and halides in our tests, it told rightly whether a magnet has a net moment or is an antiferromagnet in 82 of 96, made strong magnets' net moments 14% too large on average, and gave moments to 13 of 22 that have no magnetic order. Its competing phases and elements may have used any of our builds. Put on one zero, their energies agreed within 0.13 meV per atom in nine of ten, but about one magnetic run in fifty ended in another state."}, "notes": ["The moments are spins alone, and a site's is that within a sphere whose radius is about 0.4 of its atom's shortest bond.", "r²SCAN puts the magnetic metals Cr, Fe and Co too low in energy beside many of their compounds, so one that has been made can seem unstable, most of all where that element is among its competing phases.", "Plain r²SCAN's moments in the antiferromagnetic metals that we tested were about right where the measured ones are large, but 1 to 2 μB too high where those are about 2 μB or less. Plain r²SCAN also gives moments, small or large, to many metals that have no magnetic order."], "caution": "Some of these results are doubtful; see the notes after them.", "structure": {"cell": {"a": 7.217, "c": 4.399}, "sites": [["La", "3f", 0.4075, 0, 0], ["Fe", "1a", 0, 0, 0], ["Al", "3g", 0.7767, 0, 0.5], ["Si", "2d", "1/3", "2/3", 0.5]], "relaxed_in": "r²SCAN", "starting_structure": "a calculated one from the Alexandria database"}, "values": {"magnetic_order": "antiferromagnetic", "kind_of_order_is_decided_in_this_method": true, "net_moment_μB_per_formula_unit": 0.0, "site_moments_μB": {"La": [0.05, -0.05, 0.02, -0.02], "Fe": [2.5, -2.5]}, "list_of_orders_from_another_structure_or_filling": [{"order": "the ground state's order (spins opposed in all of the Fe–Fe pairs at 4.44 Å and 2/3 at 7.17 Å)", "energy_meV_per_magnetic_atom": -242}, {"order": "spins opposed in all of the Fe–Fe pairs at 4.44 Å and none at 7.17 Å", "energy_meV_per_magnetic_atom": -240}, {"order": "spins opposed in none of the Fe–Fe pairs at 4.44 Å and 2/3 at 7.17 Å", "energy_meV_per_magnetic_atom": -90}, {"order": "parallel spins", "energy_meV_per_magnetic_atom": 0}]}, "ground_state": {"method": "r²SCAN", "program": "dft", "energy_above_hull_meV_per_atom": 88}, "notes_on_the_results": {"notes": ["By their coarse meshes of k-points, the list's energies can be several meV off.", "The runs in the list of orders had another structure, spin state or filling of the orbitals than the ground state, so their energies don't measure the coupling of its spins.", "Spins are opposed in all of the Fe–Fe pairs at 4.40 Å. The spins form alternating (101) layers, 3.6 Å apart.", "This is the lowest state found from five collinear starts. The list's distances and energies, per Fe, are from rougher runs with fewer k-points, on the structure to which parallel spins first relaxed. With the two compared states relaxed and with the full k-points, this state lies 166 meV per Fe below parallel spins. The list leaves out the state without moments, which lies at +203.", "Parallel spins gain 88 meV per Fe by a distortion that changes the crystal's symmetry, to which an opposed order led, and the comparison allows for that.", "In its magnetic order, a distortion strains the crystal by up to 0.3% and shifts atoms by up to 0.01 Å, which is averaged out in the structure that is given."]}}